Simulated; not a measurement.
{"formula": "Ru2WAl", "space_group": "Fm-3m", "property": "optical response and colour of a metal", "method": {"name": "r²SCAN", "program": "dft", "known_error": "In our tests on 21 metals, its reflectance near 633 nm missed the measured one by 4 percentage points in the median, but by 19 to 28 in copper, TiN and AuAl₂, and in an earlier test by 38 in VN."}, "notes": ["The spectrum is that of independent particles, without local fields or spin–orbit coupling. The free electrons' damping isn't calculated, but taken as 0.1 eV. The transitions between bands are smeared by 0.1 eV, and their lifetimes, which would smooth peaks and dips, are left out.", "A reflectance is a flat surface's at normal incidence, and the colour is that of its mirror reflection in daylight. They and ε are means over polarisations. The film is free-standing and has that mean ε, and the sunlight is AM1.5G. The sphere is far smaller than the wavelength, and a value for a range is a mean over photon energy.", "These are the figures of the magnetic order that is given, and can change much with that order. The plasma energy and colour can be far off if the moments are false.", "The lowest plasmon is taken as the first energy at which ε₁ rises through zero with an ε₂ under 2, or under 5 if that zero is sharp. The strongest peak of energy loss can lie far higher. Over 8 eV ε₁ often grazes zero, so the plasmon can be many eV wide, and another zero could have counted. Its energy hasn't been tested against measurement."], "caution": "The crystal's structure or ground state is in some doubt; see the notes after the results.", "values": {"unscreened_plasma_energy_of_free_electrons_eV": 3.99, "lowest_plasmon_eV": 20.43, "interband_onset_eV": null, "reflectance_percent": {"450 nm": 58, "550 nm": 53, "633 nm": 49, "650 nm": 49}, "permittivity_at_633_nm": {"ε1": 25, "ε2": 16}, "interband_ε2": {"0.5 eV": 28, "0.75 eV": 25, "1 eV": 17, "1.25 eV": 11, "1.5 eV": 10, "2 eV": 16, "3 eV": 39, "5 eV": 11}, "colour_CIELAB": {"L*": 78, "a*": -1, "b*": -5, "C*": 6}, "sunlight_absorbed_by_an_opaque_piece_percent": 49, "daylight_through_a_10_nm_film_percent": 16, "absorption_of_a_small_sphere_in_water_um2_per_um3": {"400 to 700 nm": 4.6, "700 to 1350 nm": 4.2}, "mean_interband_ε2_from_800_to_2500_nm": 17}, "structure": {"cell": {"a": 6.092}, "sites": [["Ru", "8c", 0.25, 0.25, 0.25], ["W", "4a", 0, 0, 0], ["Al", "4b", 0.5, 0.5, 0.5]], "relaxed_in": "r²SCAN", "starting_structure": "a calculated one from the Alexandria database"}, "ground_state": {"method": "r²SCAN", "program": "dft", "energy_above_hull_meV_per_atom": 99, "magnetic_order": "ferromagnetic"}, "notes_on_the_results": {"notes": ["The mean ε₁ first rises through zero at 0.93 eV, but with an ε₂ of 21 that is too damped to count as a plasmon. The lowest zero that is sharp, or has little loss, is the plasmon at 20.43 eV.", "Up to 8 eV, the mean ε₂ of the transitions between bands has a local peak of 41 at 3.2 eV. It is already over 1 at 0.3 eV, the lowest energy that is looked at, so no onset is given. A clear window, in which it stays under 1 just above the plasmon, is looked for only where the plasmon lies under 5 eV.", "Between 0.5 and 5 eV, a small sphere of it in water absorbs with its most prominent peak at 1.12 eV, where its cross-section for each volume is 6.0 μm² per μm³ and ε is 5.3 + 15i. By 5 eV that cross-section has risen further, to 48. The sphere's plasmon needs ε₁ near −3.5 and a small ε₂.", "The remaining notes are on the crystal's structure and ground state.", "DFT often gives a metal weak moments that the real one lacks, so this one's may not be real."]}, "run_times": {"this_property": ["r²SCAN single point with independent-particle optics (4 atoms, 16×16×16 k-mesh, 60 bands, k·p interpolation between the k-points, spin-polarised): 1.7 min on 4 vCPUs (Intel Xeon)."]}}